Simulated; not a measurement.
{"formula": "Sr2Au3Zn4Bi", "space_group": "P-4m2", "property": "plasma frequency and Fermi velocity", "method": {"name": "r²SCAN", "program": "The DFT code and BoltzTraP2 26.3.1", "known_error": "In our tests on 28 metals, its plasma frequencies missed the measured ones by 13% in the median and were mostly too high, most of all in the magnets Fe and FeSn, at 1.7 and 2.6 times the measured."}, "notes": ["BoltzTraP2 interpolated the bands from 594 irreducible k-points. The sums over the Fermi surface are at 300 K, without spin–orbit coupling. The plasma frequency is Drude's, unscreened. All electrons are taken to have one mean free path λ, which isn't calculated. Correlations that make electrons heavier are left out."], "values": {"plasma_frequency_eV": 3.93, "rms_fermi_velocity_1e5_m_per_s": 6.01, "resistivity_times_mean_free_path_1e-16_ohm_m2": 22.1, "lowest_plasma_frequency_eV": 1.63, "highest_plasma_frequency_eV": 4.68, "resistivity_times_mean_free_path_along_best_axis_1e-16_ohm_m2": 15.9, "resistivity_times_mean_free_path_along_worst_axis_1e-16_ohm_m2": 99.9}, "structure": {"cell": {"a": 4.625, "c": 10.511}, "sites": [["Sr", "2g", 0, 0.5, 0.2605], ["Au", "1a", 0, 0, 0], ["Au", "2g", 0, 0.5, 0.612], ["Zn", "1c", 0.5, 0.5, 0.5], ["Zn", "1d", 0, 0, 0.5], ["Zn", "2g", 0, 0.5, 0.852], ["Bi", "1b", 0.5, 0.5, 0]], "relaxed_in": "r²SCAN", "starting_structure": "a calculated one from the Alexandria database"}, "ground_state": {"method": "r²SCAN", "program": "dft", "energy_above_hull_meV_per_atom": 82, "magnetic_order": "none"}, "notes_on_the_results": {"notes": ["The plasma frequency is 4.68 eV in the ab plane and 1.63 along c, with a root mean square of 3.93. On their own k-mesh, these sums have 0.37 states per eV and atom at the Fermi level.", "The resistivity times λ is 15.9 × 10⁻¹⁶ Ω m² in the ab plane and 99.9 along c, with a harmonic mean of 22.1."]}, "run_times": {"this_property": ["r²SCAN single point with band energies (10 atoms, 196 k-points, bands at 40 k-points): 17 s on 4 vCPUs (AMD EPYC).", "r²SCAN single point with band energies, 6 runs (10 atoms, 196 k-points): from 15 s (bands at 105 k-points) to 41 s (bands at 320 k-points) on 16 vCPUs (AMD EPYC), summing to 3.0 min.", "BoltzTraP2, band interpolation and Boltzmann transport, 4 runs (10 atoms): from 6 s (6 bands, 40 irreducible k-points) to 9 s (7 bands, 594 irreducible k-points) on 4 vCPUs (AMD EPYC), summing to 29 s.", "Together these used 52 vCPU-minutes."]}}